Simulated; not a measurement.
{"material": "amorphous Be₀.₉Ba₀.₁O₁ on 4H-SiC", "family": "amorphous insulators on GaN and silicon carbide", "design": {"channel": "4H-SiC", "host": "Be", "guest": "Ba", "share": 0.1, "nitrogen": 0}, "what": "one periodic stack of amorphous Be₀.₉Ba₀.₁O₁ and 4H-SiC(0001), with two interfaces", "formula": "Ba7Be59C120H24O78Si120", "method": "Quenched from the melt with the learned potential PET-MAD, and partly relaxed in r²SCAN with the channel's inner planes held. The barriers use this stack's line-up, HSE06 edges for the channel, and dielectric-dependent PBE0 edges for the vibrating glass. The channel is two mirrored halves, whose backs are capped with hydrogen and face each other across a gap.", "check_against_measurements": {"summary": "Barriers for holes were compared with 18 photoemission values from three groups, mostly of simple oxides on GaN. A change of insulator within one group's values was 0.63 eV off, against 1.03 eV for predicting no change, but among the metal oxides alone it was hardly better than predicting no change. Barriers for electrons failed the same check (1.6 eV off, no better than no change), and oxynitrides, the interface's own dipole and the other properties are unchecked.", "properties": {"barrier for holes": {"bar": "missed, with an error in a change of 0.63 eV, where 0.5 was allowed and predicting no change gives 1.03", "least_change_taken_as_resolved": "0.65 eV"}}, "failed": {"barrier for electrons": "an error in a change of 1.63 eV, against a bar of 0.50 and 1.60 for predicting no change"}}, "known_limit": "Against 12 measured cases on GaN and SiC, ten of this method's conduction edges were within about 0.8 eV, as often high as low. MgO's was about 3 eV too low, and that of an oxide of Al and Ti 1.5 eV too high. So a change in the barrier for electrons between insulators was no better than predicting none.", "caveats": ["By our own rule, a cell is partly crystallised if its cations' strongest Bragg peak is over half a perfect crystal's. Glassy ones have 0.15 to 0.4 of it, and some lie between.", "The hybrid's gaps of these glasses can miss those of real films by about 2 eV either way. Silica's is 9.9 eV against a measured 8.9 (Afanas'ev and Stesmans, 2000), and MgO's barriers on GaN are 2.3 eV for holes and 0.1 for electrons, against a measured 1.2 and 2.8 (Supardan and colleagues, 2019)."], "quench_ps": 14.4, "partly_crystallised": false, "strongest_bragg_peak_of_the_cations": 0.19, "barriers_ev": {"electrons": 2.003, "holes": 2.291}, "r2scan_gap_at_one_k_point_ev": 1.64, "largest_force_left_ev_angstrom": 0.07, "structure_from_learned_potential": {"lattice_angstrom": [[9.228, 5.328, 0.0], [-9.228, 5.328, 0.0], [0.0, 0.0, 44.67]], "sites_fractional": [["Si", 0.0031, 0.5027, 0.6132], ["Si", 0.1625, 0.8292, 0.6144], ["Si", 0.9992, 0.0037, 0.6135], ["Si", 0.1708, 0.3282, 0.6177], ["Si", 0.3322, 0.6698, 0.614], ["Si", 0.3381, 0.1688, 0.6139], ["Si", 0.5046, 0.5068, 0.6142], ["Si", 0.6683, 0.8414, 0.6123], ["Si", 0.502, 0.004, 0.6126], ["Si", 0.6674, 0.3356, 0.6124], ["Si", 0.8346, 0.678, 0.6136], ["Si", 0.8334, 0.1697, 0.6124], ["C", 0.1669, 0.6682, 0.5986], ["C", 0.332, 0.9987, 0.6007], ["C", 0.1697, 0.1666, 0.6004], ["C", 0.3329, 0.5002, 0.6017], ["C", 0.4998, 0.836, 0.5995], ["C", 0.5013, 0.3375, 0.5993], ["C", 0.668, 0.6732, 0.5993], ["C", 0.8352, 0.0044, 0.5982], ["C", 0.6676, 0.1698, 0.598], ["C", 0.835, 0.506, 0.6009], ["C", 0.0025, 0.8384, 0.5994], ["C", 0.0048, 0.3346, 0.6012], ["Si", 0.1668, 0.667, 0.5569], ["Si", 0.3325, 0.9994, 0.5575], ["Si", 0.1673, 0.1669, 0.5576], ["Si", 0.3324, 0.4992, 0.5582], ["Si", 0.4998, 0.8337, 0.5571], ["Si", 0.4999, 0.3341, 0.5572], ["Si", 0.6669, 0.6677, 0.5571], ["Si", 0.8337, 0.0006, 0.5566], ["Si", 0.6667, 0.167, 0.5565], ["Si", 0.8337, 0.5013, 0.5575], ["Si", 0.0007, 0.8343, 0.5572], ["Si", 0.0017, 0.3336, 0.5578], ["C", 0.1667, 0.5, 0.5431], ["C", 0.3333, 0.8333, 0.5431], ["C", 0.1667, 1.0, 0.5431], ["C", 0.3333, 0.3333, 0.5431], ["C", 0.5, 0.6667, 0.5431], ["C", 0.5, 0.1667, 0.5431], ["C", 0.6667, 0.5, 0.5431], ["C", 0.8333, 0.8333, 0.5431], ["C", 0.6667, 1.0, 0.5431], ["C", 0.8333, 0.3333, 0.5431], ["C", 0.0, 0.6667, 0.5431], ["C", 0.0, 0.1667, 0.5431], ["Si", 0.1667, 0.5, 0.5008], ["Si", 0.3333, 0.8333, 0.5008], ["Si", 0.1667, 1.0, 0.5008], ["Si", 0.3333, 0.3333, 0.5008], ["Si", 0.5, 0.6667, 0.5008], ["Si", 0.5, 0.1667, 0.5008], ["Si", 0.6667, 0.5, 0.5008], ["Si", 0.8333, 0.8333, 0.5008], ["Si", 0.6667, 1.0, 0.5008], ["Si", 0.8333, 0.3333, 0.5008], ["Si", 0.0, 0.6667, 0.5008], ["Si", 0.0, 0.1667, 0.5008], ["C", 0.1667, 0.6667, 0.4866], ["C", 0.3333, 0.0, 0.4866], ["C", 0.1667, 0.1667, 0.4866], ["C", 0.3333, 0.5, 0.4866], ["C", 0.5, 0.8333, 0.4866], ["C", 0.5, 0.3333, 0.4866], ["C", 0.6667, 0.6667, 0.4866], ["C", 0.8333, 0.0, 0.4866], ["C", 0.6667, 0.1667, 0.4866], ["C", 0.8333, 0.5, 0.4866], ["C", 0.0, 0.8333, 0.4866], ["C", 0.0, 0.3333, 0.4866], ["Si", 0.1667, 0.6667, 0.4444], ["Si", 0.3333, 0.0, 0.4444], ["Si", 0.1667, 0.1667, 0.4444], ["Si", 0.3333, 0.5, 0.4444], ["Si", 0.5, 0.8333, 0.4444], ["Si", 0.5, 0.3333, 0.4444], ["Si", 0.6667, 0.6667, 0.4444], ["Si", 0.8333, 0.0, 0.4444], ["Si", 0.6667, 0.1667, 0.4444], ["Si", 0.8333, 0.5, 0.4444], ["Si", 0.0, 0.8333, 0.4444], ["Si", 0.0, 0.3333, 0.4444], ["C", 1.0, 0.5, 0.4304], ["C", 0.1667, 0.8333, 0.4304], ["C", 0.0, 0.0, 0.4304], ["C", 0.1667, 0.3333, 0.4304], ["C", 0.3333, 0.6667, 0.4304], ["C", 0.3333, 0.1667, 0.4304], ["C", 0.5, 0.5, 0.4304], ["C", 0.6667, 0.8333, 0.4304], ["C", 0.5, 1.0, 0.4304], ["C", 0.6667, 0.3333, 0.4304], ["C", 0.8333, 0.6667, 0.4304], ["C", 0.8333, 0.1667, 0.4304], ["Si", 1.0, 0.5, 0.388], ["Si", 0.1667, 0.8333, 0.388], ["Si", 0.0, 0.0, 0.388], ["Si", 0.1667, 0.3333, 0.388], ["Si", 0.3333, 0.6667, 0.388], ["Si", 0.3333, 0.1667, 0.388], ["Si", 0.5, 0.5, 0.388], ["Si", 0.6667, 0.8333, 0.388], ["Si", 0.5, 1.0, 0.388], ["Si", 0.6667, 0.3333, 0.388], ["Si", 0.8333, 0.6667, 0.388], ["Si", 0.8333, 0.1667, 0.388], ["C", 0.1667, 0.6667, 0.3739], ["C", 0.3333, 0.0, 0.3739], ["C", 0.1667, 0.1667, 0.3739], ["C", 0.3333, 0.5, 0.3739], ["C", 0.5, 0.8333, 0.3739], ["C", 0.5, 0.3333, 0.3739], ["C", 0.6667, 0.6667, 0.3739], ["C", 0.8333, 0.0, 0.3739], ["C", 0.6667, 0.1667, 0.3739], ["C", 0.8333, 0.5, 0.3739], ["C", 0.0, 0.8333, 0.3739], ["C", 0.0, 0.3333, 0.3739], ["H", 0.1667, 0.6667, 0.3499], ["H", 0.3333, 0.0, 0.3499], ["H", 0.1667, 0.1667, 0.3499], ["H", 0.3333, 0.5, 0.3499], ["H", 0.5, 0.8333, 0.3499], ["H", 0.5, 0.3333, 0.3499], ["H", 0.6667, 0.6667, 0.3499], ["H", 0.8333, 0.0, 0.3499], ["H", 0.6667, 0.1667, 0.3499], ["H", 0.8333, 0.5, 0.3499], ["H", 0.0, 0.8333, 0.3499], ["H", 0.0, 0.3333, 0.3499], ["Si", 0.0023, 0.5044, 0.9984], ["Si", 0.1654, 0.8419, 0.9989], ["Si", 0.9951, 0.0011, 0.9997], ["Si", 0.1732, 0.3407, 0.9984], ["Si", 0.3378, 0.6736, 0.9998], ["Si", 0.3351, 0.1671, 0.9991], ["Si", 0.5019, 0.5052, 1.0], ["Si", 0.6666, 0.8425, 0.0006], ["Si", 0.4926, 0.9991, 0.0006], ["Si", 0.6663, 0.3362, 0.0085], ["Si", 0.8384, 0.674, 0.9994], ["Si", 0.8374, 0.1688, 0.9982], ["C", 0.1669, 0.6721, 0.0125], ["C", 0.3312, 0.0022, 0.0151], ["C", 0.1671, 0.1689, 0.0123], ["C", 0.3367, 0.5058, 0.0145], ["C", 0.5009, 0.8387, 0.0154], ["C", 0.4994, 0.3364, 0.0145], ["C", 0.6703, 0.6726, 0.0127], ["C", 0.8338, 0.0048, 0.0151], ["C", 0.6668, 0.1681, 0.0127], ["C", 0.8348, 0.5044, 0.0136], ["C", 0.9999, 0.8372, 0.0145], ["C", 0.0024, 0.338, 0.0124], ["Si", 0.167, 0.6677, 0.0555], ["Si", 0.3321, 0.9994, 0.0566], ["Si", 0.1663, 0.1667, 0.0555], ["Si", 0.3337, 0.5012, 0.0562], ["Si", 0.4997, 0.8338, 0.0568], ["Si", 0.4987, 0.3335, 0.0573], ["Si", 0.6675, 0.6685, 0.0559], ["Si", 0.8338, 0.001, 0.0566], ["Si", 0.6667, 0.1657, 0.0567], ["Si", 0.8345, 0.5017, 0.057], ["Si", 0.0002, 0.8345, 0.0564], ["Si", 0.0012, 0.3342, 0.0554], ["C", 0.1667, 0.5, 0.0703], ["C", 0.3333, 0.8333, 0.0703], ["C", 0.1667, 1.0, 0.0703], ["C", 0.3333, 0.3333, 0.0703], ["C", 0.5, 0.6667, 0.0703], ["C", 0.5, 0.1667, 0.0703], ["C", 0.6667, 0.5, 0.0703], ["C", 0.8333, 0.8333, 0.0703], ["C", 0.6667, 1.0, 0.0703], ["C", 0.8333, 0.3333, 0.0703], ["C", 0.0, 0.6667, 0.0703], ["C", 0.0, 0.1667, 0.0703], ["Si", 0.1667, 0.5, 0.1127], ["Si", 0.3333, 0.8333, 0.1127], ["Si", 0.1667, 1.0, 0.1127], ["Si", 0.3333, 0.3333, 0.1127], ["Si", 0.5, 0.6667, 0.1127], ["Si", 0.5, 0.1667, 0.1127], ["Si", 0.6667, 0.5, 0.1127], ["Si", 0.8333, 0.8333, 0.1127], ["Si", 0.6667, 1.0, 0.1127], ["Si", 0.8333, 0.3333, 0.1127], ["Si", 0.0, 0.6667, 0.1127], ["Si", 0.0, 0.1667, 0.1127], ["C", 0.1667, 0.6667, 0.1269], ["C", 0.3333, 0.0, 0.1269], ["C", 0.1667, 0.1667, 0.1269], ["C", 0.3333, 0.5, 0.1269], ["C", 0.5, 0.8333, 0.1269], ["C", 0.5, 0.3333, 0.1269], ["C", 0.6667, 0.6667, 0.1269], ["C", 0.8333, 0.0, 0.1269], ["C", 0.6667, 0.1667, 0.1269], ["C", 0.8333, 0.5, 0.1269], ["C", 0.0, 0.8333, 0.1269], ["C", 0.0, 0.3333, 0.1269], ["Si", 0.1667, 0.6667, 0.1691], ["Si", 0.3333, 0.0, 0.1691], ["Si", 0.1667, 0.1667, 0.1691], ["Si", 0.3333, 0.5, 0.1691], ["Si", 0.5, 0.8333, 0.1691], ["Si", 0.5, 0.3333, 0.1691], ["Si", 0.6667, 0.6667, 0.1691], ["Si", 0.8333, 0.0, 0.1691], ["Si", 0.6667, 0.1667, 0.1691], ["Si", 0.8333, 0.5, 0.1691], ["Si", 0.0, 0.8333, 0.1691], ["Si", 0.0, 0.3333, 0.1691], ["C", 1.0, 0.5, 0.1831], ["C", 0.1667, 0.8333, 0.1831], ["C", 0.0, 0.0, 0.1831], ["C", 0.1667, 0.3333, 0.1831], ["C", 0.3333, 0.6667, 0.1831], ["C", 0.3333, 0.1667, 0.1831], ["C", 0.5, 0.5, 0.1831], ["C", 0.6667, 0.8333, 0.1831], ["C", 0.5, 1.0, 0.1831], ["C", 0.6667, 0.3333, 0.1831], ["C", 0.8333, 0.6667, 0.1831], ["C", 0.8333, 0.1667, 0.1831], ["Si", 1.0, 0.5, 0.2255], ["Si", 0.1667, 0.8333, 0.2255], ["Si", 0.0, 0.0, 0.2255], ["Si", 0.1667, 0.3333, 0.2255], ["Si", 0.3333, 0.6667, 0.2255], ["Si", 0.3333, 0.1667, 0.2255], ["Si", 0.5, 0.5, 0.2255], ["Si", 0.6667, 0.8333, 0.2255], ["Si", 0.5, 1.0, 0.2255], ["Si", 0.6667, 0.3333, 0.2255], ["Si", 0.8333, 0.6667, 0.2255], ["Si", 0.8333, 0.1667, 0.2255], ["C", 0.1667, 0.6667, 0.2396], ["C", 0.3333, 0.0, 0.2396], ["C", 0.1667, 0.1667, 0.2396], ["C", 0.3333, 0.5, 0.2396], ["C", 0.5, 0.8333, 0.2396], ["C", 0.5, 0.3333, 0.2396], ["C", 0.6667, 0.6667, 0.2396], ["C", 0.8333, 0.0, 0.2396], ["C", 0.6667, 0.1667, 0.2396], ["C", 0.8333, 0.5, 0.2396], ["C", 0.0, 0.8333, 0.2396], ["C", 0.0, 0.3333, 0.2396], ["H", 0.1667, 0.6667, 0.2635], ["H", 0.3333, 0.0, 0.2635], ["H", 0.1667, 0.1667, 0.2635], ["H", 0.3333, 0.5, 0.2635], ["H", 0.5, 0.8333, 0.2635], ["H", 0.5, 0.3333, 0.2635], ["H", 0.6667, 0.6667, 0.2635], ["H", 0.8333, 0.0, 0.2635], ["H", 0.6667, 0.1667, 0.2635], ["H", 0.8333, 0.5, 0.2635], ["H", 0.0, 0.8333, 0.2635], ["H", 0.0, 0.3333, 0.2635], ["O", 0.9081, 0.5313, 0.8267], ["O", 0.6596, 0.8628, 0.9642], ["Be", 0.663, 0.9854, 0.9065], ["Be", 0.5309, 0.336, 0.717], ["O", 0.4882, 0.5379, 0.8641], ["O", 0.1648, 0.7369, 0.8072], ["Ba", 0.1813, 0.3473, 0.7317], ["O", 0.9603, 0.9742, 0.9633], ["O", 0.5712, 0.8729, 0.8466], ["Ba", 0.0208, 0.3493, 0.8275], ["Be", 0.9453, 0.716, 0.8924], ["O", 0.7607, 0.9812, 0.7467], ["Be", 0.2988, 0.2399, 0.6757], ["O", 0.7825, 0.6537, 0.8638], ["O", 0.3575, 0.1593, 0.9637], ["O", 0.2964, 0.6246, 0.8429], ["O", 0.8092, 0.8704, 0.6985], ["Be", 0.2856, 0.2577, 0.805], ["O", 0.8106, 0.9895, 0.9124], ["O", 0.6144, 0.145, 0.7472], ["Be", 0.9962, 0.472, 0.6831], ["Be", 0.018, 0.7007, 0.8243], ["O", 0.371, 0.5024, 0.917], ["O", 0.1389, 0.5835, 0.6973], ["Be", 0.6218, 0.0545, 0.8557], ["Be", 0.6336, 0.007, 0.7564], ["O", 0.9121, 0.5771, 0.9106], ["Be", 0.806, 0.5268, 0.851], ["O", 0.223, 0.3782, 0.8687], ["Be", 0.6785, 0.3039, 0.7635], ["O", 0.3888, 0.6029, 0.7462], ["O", 0.5204, 0.0238, 0.6496], ["O", 0.6526, 0.3988, 0.8543], ["Be", 0.7553, 0.9525, 0.841], ["O", 0.8334, 0.1485, 0.9626], ["Be", 0.4296, 0.7481, 0.76], ["Be", 0.8268, 0.8666, 0.6641], ["O", 0.3638, 0.1744, 0.6508], ["Be", 0.4056, 0.7798, 0.8548], ["Be", 0.0539, 0.1355, 0.6751], ["Be", 0.7188, 0.534, 0.759], ["O", 0.1564, 0.1805, 0.8308], ["Be", 0.6657, 0.0183, 0.6607], ["O", 0.3057, 0.0309, 0.7338], ["O", 0.3301, 0.8423, 0.8745], ["O", 0.3603, 0.6956, 0.964], ["Be", 0.4939, 0.8469, 0.9517], ["O", 0.6516, 0.3172, 0.6487], ["Be", 0.0488, 0.0405, 0.7694], ["Be", 0.1685, 0.0257, 0.7199], ["Be", 0.6772, 0.1339, 0.8123], ["Be", 0.2755, 0.1233, 0.9014], ["O", 0.3628, 0.0115, 0.7848], ["O", 0.5654, 0.3678, 0.7527], ["O", 0.0461, 0.7745, 0.8621], ["O", 0.7765, 0.6725, 0.7393], ["O", 0.1377, 0.7963, 0.6514], ["Be", 0.3673, 0.4119, 0.8897], ["Be", 0.7697, 0.7152, 0.802], ["O", 0.9889, 0.514, 0.9623], ["O", 0.3445, 0.0255, 0.9142], ["O", 0.1799, 0.5121, 0.7863], ["Be", 0.9901, 0.8552, 0.9466], ["O", 0.1743, 0.2926, 0.6541], ["Be", 0.2152, 0.8753, 0.8603], ["Be", 0.9569, 0.9817, 0.8953], ["Ba", 0.1934, 0.589, 0.9142], ["O", 0.6836, 0.5437, 0.7954], ["O", 0.5218, 0.5244, 0.6502], ["O", 0.4686, 0.9813, 0.9642], ["O", 0.9782, 0.0004, 0.6503], ["Be", 0.4358, 0.9522, 0.8992], ["Be", 0.99, 0.755, 0.6676], ["O", 0.9474, 0.0506, 0.7926], ["O", 0.374, 0.4271, 0.793], ["O", 0.8462, 0.7188, 0.6499], ["Be", 0.4051, 0.0996, 0.8191], ["Be", 0.7837, 0.9651, 0.7816], ["Be", 0.2512, 0.8984, 0.807], ["Be", 0.5706, 0.8425, 0.8087], ["Be", 0.622, 0.1331, 0.7128], ["Be", 0.2965, 0.0859, 0.765], ["O", 0.1227, 0.0973, 0.8906], ["O", 0.6854, 0.0493, 0.6957], ["Be", 0.6175, 0.5261, 0.857], ["O", 0.8502, 0.3472, 0.6928], ["Be", 0.1817, 0.2153, 0.8652], ["O", 0.6101, 0.0774, 0.8898], ["Be", 0.342, 0.544, 0.7804], ["O", 0.3215, 0.6822, 0.6502], ["O", 0.8302, 0.4705, 0.7623], ["O", 0.4466, 0.2634, 0.8118], ["O", 0.9592, 0.7295, 0.7007], ["O", 0.4986, 0.4919, 0.964], ["Ba", 0.4976, 0.7215, 0.6964], ["O", 0.9303, 0.779, 0.8129], ["O", 0.7779, 0.1144, 0.8393], ["Be", 0.8485, 0.2027, 0.6837], ["O", 0.6836, 0.4783, 0.6952], ["O", 0.6798, 0.8686, 0.6493], ["Be", 0.8039, 0.4666, 0.7977], ["Be", 0.4283, 0.0076, 0.7505], ["Be", 0.5479, 0.4581, 0.6769], ["O", 0.4617, 0.8839, 0.7432], ["O", 0.8987, 0.9486, 0.8527], ["O", 0.8135, 0.1569, 0.6486], ["Be", 0.1757, 0.6555, 0.6646], ["O", 0.6467, 0.0024, 0.7916], ["Be", 0.3497, 0.44, 0.9477], ["O", 0.2117, 0.1566, 0.7745], ["Be", 0.8892, 0.8268, 0.7236], ["O", 0.1998, 0.3616, 0.9629], ["Ba", 0.0903, 0.6771, 0.747], ["O", 0.0207, 0.5173, 0.6495], ["O", 0.5563, 0.2128, 0.6966], ["Be", 0.0072, 0.0453, 0.8245], ["O", 0.159, 0.8703, 0.9622], ["O", 0.9504, 0.8414, 0.9123], ["Ba", 0.6054, 0.288, 0.9151], ["Be", 0.2563, 0.651, 0.8082], ["O", 0.7064, 0.2932, 0.8004], ["O", 0.7074, 0.8194, 0.8045], ["Be", 0.3269, 0.0087, 0.9493], ["O", 0.418, 0.3625, 0.6976], ["Be", 0.5072, 0.1667, 0.6624], ["O", 0.8653, 0.6812, 0.9625], ["Be", 0.9218, 0.5882, 0.9442], ["O", 0.3883, 0.2788, 0.8938], ["O", 0.5089, 0.8592, 0.9172], ["Be", 0.8307, 0.0117, 0.9482], ["Be", 0.5112, 0.4078, 0.7885], ["Ba", 0.6425, 0.6914, 0.917], ["O", 0.0275, 0.9491, 0.7409], ["Be", 0.8129, 0.0116, 0.7131], ["Be", 0.7129, 0.3541, 0.6823], ["O", 0.9541, 0.1608, 0.6983], ["O", 0.4203, 0.7317, 0.7943], ["Be", 0.3429, 0.5148, 0.8518], ["O", 0.5449, 0.1149, 0.8347], ["Be", 0.9108, 0.804, 0.8475], ["Be", 0.5933, 0.2834, 0.8282], ["O", 0.1724, 0.1228, 0.6947], ["O", 0.2621, 0.9852, 0.8347], ["Be", 0.8029, 0.616, 0.7097]]}, "structure_after_r2scan": {"lattice_angstrom": [[9.228, 5.328, 0.0], [-9.228, 5.328, 0.0], [0.0, 0.0, 44.67]], "sites_fractional": [["Si", 0.0016, 0.4998, 0.6129], ["Si", 0.1615, 0.8264, 0.6142], ["Si", 0.9975, 0.9999, 0.6134], ["Si", 0.1654, 0.3245, 0.6175], ["Si", 0.3308, 0.6669, 0.6136], ["Si", 0.3367, 0.1655, 0.6139], ["Si", 0.5021, 0.5028, 0.6144], ["Si", 0.6669, 0.8373, 0.6121], ["Si", 0.5008, 0.0002, 0.6123], ["Si", 0.6663, 0.3324, 0.6123], ["Si", 0.8332, 0.6741, 0.6134], ["Si", 0.8316, 0.1663, 0.6123], ["C", 0.1656, 0.6656, 0.5984], ["C", 0.331, 0.9961, 0.6005], ["C", 0.1684, 0.164, 0.6006], ["C", 0.331, 0.4972, 0.6017], ["C", 0.4988, 0.8328, 0.5992], ["C", 0.5, 0.3346, 0.5995], ["C", 0.666, 0.6692, 0.5994], ["C", 0.8338, 0.0014, 0.5982], ["C", 0.6663, 0.1671, 0.5979], ["C", 0.8335, 0.503, 0.6007], ["C", 0.0012, 0.8354, 0.5992], ["C", 0.0017, 0.3319, 0.6007], ["Si", 0.1665, 0.6666, 0.5569], ["Si", 0.3323, 0.9988, 0.5575], ["Si", 0.1671, 0.1663, 0.5578], ["Si", 0.3321, 0.4986, 0.5583], ["Si", 0.4997, 0.8331, 0.557], ["Si", 0.4995, 0.3336, 0.5573], ["Si", 0.6665, 0.6671, 0.5571], ["Si", 0.8335, 0.0002, 0.5567], ["Si", 0.6666, 0.1666, 0.5565], ["Si", 0.8333, 0.5008, 0.5575], ["Si", 0.0006, 0.8339, 0.5572], ["Si", 0.001, 0.333, 0.5578], ["C", 0.1667, 0.5, 0.5431], ["C", 0.3333, 0.8333, 0.5431], ["C", 0.1667, 1.0, 0.5431], ["C", 0.3333, 0.3333, 0.5431], ["C", 0.5, 0.6667, 0.5431], ["C", 0.5, 0.1667, 0.5431], ["C", 0.6667, 0.5, 0.5431], ["C", 0.8333, 0.8333, 0.5431], ["C", 0.6667, 1.0, 0.5431], ["C", 0.8333, 0.3333, 0.5431], ["C", 0.0, 0.6667, 0.5431], ["C", 0.0, 0.1667, 0.5431], ["Si", 0.1667, 0.5, 0.5008], ["Si", 0.3333, 0.8333, 0.5008], ["Si", 0.1667, 1.0, 0.5008], ["Si", 0.3333, 0.3333, 0.5008], ["Si", 0.5, 0.6667, 0.5008], ["Si", 0.5, 0.1667, 0.5008], ["Si", 0.6667, 0.5, 0.5008], ["Si", 0.8333, 0.8333, 0.5008], ["Si", 0.6667, 1.0, 0.5008], ["Si", 0.8333, 0.3333, 0.5008], ["Si", 0.0, 0.6667, 0.5008], ["Si", 0.0, 0.1667, 0.5008], ["C", 0.1667, 0.6667, 0.4866], ["C", 0.3333, 0.0, 0.4866], ["C", 0.1667, 0.1667, 0.4866], ["C", 0.3333, 0.5, 0.4866], ["C", 0.5, 0.8333, 0.4866], ["C", 0.5, 0.3333, 0.4866], ["C", 0.6667, 0.6667, 0.4866], ["C", 0.8333, 0.0, 0.4866], ["C", 0.6667, 0.1667, 0.4866], ["C", 0.8333, 0.5, 0.4866], ["C", 0.0, 0.8333, 0.4866], ["C", 0.0, 0.3333, 0.4866], ["Si", 0.1667, 0.6667, 0.4444], ["Si", 0.3333, 0.0, 0.4444], ["Si", 0.1667, 0.1667, 0.4444], ["Si", 0.3333, 0.5, 0.4444], ["Si", 0.5, 0.8333, 0.4444], ["Si", 0.5, 0.3333, 0.4444], ["Si", 0.6667, 0.6667, 0.4444], ["Si", 0.8333, 0.0, 0.4444], ["Si", 0.6667, 0.1667, 0.4444], ["Si", 0.8333, 0.5, 0.4444], ["Si", 0.0, 0.8333, 0.4444], ["Si", 0.0, 0.3333, 0.4444], ["C", 1.0, 0.5, 0.4304], ["C", 0.1667, 0.8333, 0.4304], ["C", 0.0, 0.0, 0.4304], ["C", 0.1667, 0.3333, 0.4304], ["C", 0.3333, 0.6667, 0.4304], ["C", 0.3333, 0.1667, 0.4304], ["C", 0.5, 0.5, 0.4304], ["C", 0.6667, 0.8333, 0.4304], ["C", 0.5, 1.0, 0.4304], ["C", 0.6667, 0.3333, 0.4304], ["C", 0.8333, 0.6667, 0.4304], ["C", 0.8333, 0.1667, 0.4304], ["Si", 1.0, 0.5, 0.388], ["Si", 0.1667, 0.8333, 0.388], ["Si", 0.0, 0.0, 0.388], ["Si", 0.1667, 0.3333, 0.388], ["Si", 0.3333, 0.6667, 0.388], ["Si", 0.3333, 0.1667, 0.388], ["Si", 0.5, 0.5, 0.388], ["Si", 0.6667, 0.8333, 0.388], ["Si", 0.5, 1.0, 0.388], ["Si", 0.6667, 0.3333, 0.388], ["Si", 0.8333, 0.6667, 0.388], ["Si", 0.8333, 0.1667, 0.388], ["C", 0.1667, 0.6667, 0.3739], ["C", 0.3333, 0.0, 0.3739], ["C", 0.1667, 0.1667, 0.3739], ["C", 0.3333, 0.5, 0.3739], ["C", 0.5, 0.8333, 0.3739], ["C", 0.5, 0.3333, 0.3739], ["C", 0.6667, 0.6667, 0.3739], ["C", 0.8333, 0.0, 0.3739], ["C", 0.6667, 0.1667, 0.3739], ["C", 0.8333, 0.5, 0.3739], ["C", 0.0, 0.8333, 0.3739], ["C", 0.0, 0.3333, 0.3739], ["H", 0.1667, 0.6667, 0.3499], ["H", 0.3333, 0.0, 0.3499], ["H", 0.1667, 0.1667, 0.3499], ["H", 0.3333, 0.5, 0.3499], ["H", 0.5, 0.8333, 0.3499], ["H", 0.5, 0.3333, 0.3499], ["H", 0.6667, 0.6667, 0.3499], ["H", 0.8333, 0.0, 0.3499], ["H", 0.6667, 0.1667, 0.3499], ["H", 0.8333, 0.5, 0.3499], ["H", 0.0, 0.8333, 0.3499], ["H", 0.0, 0.3333, 0.3499], ["Si", 0.0006, 0.4988, 0.9989], ["Si", 0.1638, 0.8369, 0.999], ["Si", 0.9936, 0.9959, 0.9995], ["Si", 0.1722, 0.3362, 0.9983], ["Si", 0.3358, 0.6674, 0.9997], ["Si", 0.3346, 0.1626, 0.9986], ["Si", 0.5016, 0.5006, 0.0007], ["Si", 0.6652, 0.8371, 0.0005], ["Si", 0.4913, 0.9935, 0.0002], ["Si", 0.665, 0.3318, 0.0081], ["Si", 0.8366, 0.6685, 0.9997], ["Si", 0.837, 0.1637, 0.9978], ["C", 0.1659, 0.6678, 0.0125], ["C", 0.3306, 0.9983, 0.0149], ["C", 0.1661, 0.1646, 0.0119], ["C", 0.3353, 0.5011, 0.0146], ["C", 0.4993, 0.8337, 0.0152], ["C", 0.4982, 0.3316, 0.0148], ["C", 0.6693, 0.6687, 0.013], ["C", 0.8327, 0.0002, 0.0149], ["C", 0.666, 0.1637, 0.0121], ["C", 0.8334, 0.4998, 0.014], ["C", 0.9987, 0.833, 0.0145], ["C", 0.0015, 0.3331, 0.0124], ["Si", 0.167, 0.6671, 0.0555], ["Si", 0.3318, 0.9987, 0.0564], ["Si", 0.1661, 0.1657, 0.0552], ["Si", 0.3335, 0.5006, 0.0562], ["Si", 0.4993, 0.833, 0.0566], ["Si", 0.4986, 0.3326, 0.0573], ["Si", 0.6674, 0.6679, 0.0559], ["Si", 0.8338, 0.0003, 0.0564], ["Si", 0.6665, 0.1652, 0.0566], ["Si", 0.8339, 0.5007, 0.0571], ["Si", 0.9999, 0.8338, 0.0563], ["Si", 0.001, 0.3331, 0.0553], ["C", 0.1667, 0.5, 0.0703], ["C", 0.3333, 0.8333, 0.0703], ["C", 0.1667, 1.0, 0.0703], ["C", 0.3333, 0.3333, 0.0703], ["C", 0.5, 0.6667, 0.0703], ["C", 0.5, 0.1667, 0.0703], ["C", 0.6667, 0.5, 0.0703], ["C", 0.8333, 0.8333, 0.0703], ["C", 0.6667, 1.0, 0.0703], ["C", 0.8333, 0.3333, 0.0703], ["C", 0.0, 0.6667, 0.0703], ["C", 0.0, 0.1667, 0.0703], ["Si", 0.1667, 0.5, 0.1127], ["Si", 0.3333, 0.8333, 0.1127], ["Si", 0.1667, 1.0, 0.1127], ["Si", 0.3333, 0.3333, 0.1127], ["Si", 0.5, 0.6667, 0.1127], ["Si", 0.5, 0.1667, 0.1127], ["Si", 0.6667, 0.5, 0.1127], ["Si", 0.8333, 0.8333, 0.1127], ["Si", 0.6667, 1.0, 0.1127], ["Si", 0.8333, 0.3333, 0.1127], ["Si", 0.0, 0.6667, 0.1127], ["Si", 0.0, 0.1667, 0.1127], ["C", 0.1667, 0.6667, 0.1269], ["C", 0.3333, 0.0, 0.1269], ["C", 0.1667, 0.1667, 0.1269], ["C", 0.3333, 0.5, 0.1269], ["C", 0.5, 0.8333, 0.1269], ["C", 0.5, 0.3333, 0.1269], ["C", 0.6667, 0.6667, 0.1269], ["C", 0.8333, 0.0, 0.1269], ["C", 0.6667, 0.1667, 0.1269], ["C", 0.8333, 0.5, 0.1269], ["C", 0.0, 0.8333, 0.1269], ["C", 0.0, 0.3333, 0.1269], ["Si", 0.1667, 0.6667, 0.1691], ["Si", 0.3333, 0.0, 0.1691], ["Si", 0.1667, 0.1667, 0.1691], ["Si", 0.3333, 0.5, 0.1691], ["Si", 0.5, 0.8333, 0.1691], ["Si", 0.5, 0.3333, 0.1691], ["Si", 0.6667, 0.6667, 0.1691], ["Si", 0.8333, 0.0, 0.1691], ["Si", 0.6667, 0.1667, 0.1691], ["Si", 0.8333, 0.5, 0.1691], ["Si", 0.0, 0.8333, 0.1691], ["Si", 0.0, 0.3333, 0.1691], ["C", 1.0, 0.5, 0.1831], ["C", 0.1667, 0.8333, 0.1831], ["C", 0.0, 0.0, 0.1831], ["C", 0.1667, 0.3333, 0.1831], ["C", 0.3333, 0.6667, 0.1831], ["C", 0.3333, 0.1667, 0.1831], ["C", 0.5, 0.5, 0.1831], ["C", 0.6667, 0.8333, 0.1831], ["C", 0.5, 1.0, 0.1831], ["C", 0.6667, 0.3333, 0.1831], ["C", 0.8333, 0.6667, 0.1831], ["C", 0.8333, 0.1667, 0.1831], ["Si", 1.0, 0.5, 0.2255], ["Si", 0.1667, 0.8333, 0.2255], ["Si", 0.0, 0.0, 0.2255], ["Si", 0.1667, 0.3333, 0.2255], ["Si", 0.3333, 0.6667, 0.2255], ["Si", 0.3333, 0.1667, 0.2255], ["Si", 0.5, 0.5, 0.2255], ["Si", 0.6667, 0.8333, 0.2255], ["Si", 0.5, 1.0, 0.2255], ["Si", 0.6667, 0.3333, 0.2255], ["Si", 0.8333, 0.6667, 0.2255], ["Si", 0.8333, 0.1667, 0.2255], ["C", 0.1667, 0.6667, 0.2396], ["C", 0.3333, 0.0, 0.2396], ["C", 0.1667, 0.1667, 0.2396], ["C", 0.3333, 0.5, 0.2396], ["C", 0.5, 0.8333, 0.2396], ["C", 0.5, 0.3333, 0.2396], ["C", 0.6667, 0.6667, 0.2396], ["C", 0.8333, 0.0, 0.2396], ["C", 0.6667, 0.1667, 0.2396], ["C", 0.8333, 0.5, 0.2396], ["C", 0.0, 0.8333, 0.2396], ["C", 0.0, 0.3333, 0.2396], ["H", 0.1667, 0.6667, 0.2635], ["H", 0.3333, 0.0, 0.2635], ["H", 0.1667, 0.1667, 0.2635], ["H", 0.3333, 0.5, 0.2635], ["H", 0.5, 0.8333, 0.2635], ["H", 0.5, 0.3333, 0.2635], ["H", 0.6667, 0.6667, 0.2635], ["H", 0.8333, 0.0, 0.2635], ["H", 0.6667, 0.1667, 0.2635], ["H", 0.8333, 0.5, 0.2635], ["H", 0.0, 0.8333, 0.2635], ["H", 0.0, 0.3333, 0.2635], ["O", 0.9049, 0.5065, 0.8264], ["O", 0.6573, 0.8542, 0.9641], ["Be", 0.6569, 0.966, 0.9063], ["Be", 0.5343, 0.3258, 0.7173], ["O", 0.479, 0.5137, 0.8625], ["O", 0.1562, 0.7118, 0.806], ["Ba", 0.1767, 0.3268, 0.7319], ["O", 0.9573, 0.9648, 0.963], ["O", 0.5515, 0.8459, 0.8462], ["Ba", 0.0176, 0.3167, 0.8282], ["Be", 0.9533, 0.7017, 0.8941], ["O", 0.7642, 0.9712, 0.7472], ["Be", 0.3072, 0.2141, 0.6787], ["O", 0.7702, 0.6297, 0.8612], ["O", 0.3575, 0.1536, 0.963], ["O", 0.2825, 0.5985, 0.8421], ["O", 0.8043, 0.8559, 0.6988], ["Be", 0.2815, 0.2335, 0.8052], ["O", 0.8056, 0.9736, 0.9122], ["O", 0.6078, 0.1244, 0.7469], ["Be", 0.9985, 0.4634, 0.6824], ["Be", 0.0103, 0.6758, 0.8225], ["O", 0.377, 0.4666, 0.9167], ["O", 0.1421, 0.5749, 0.6966], ["Be", 0.6107, 0.0223, 0.855], ["Be", 0.6287, 0.9865, 0.7559], ["O", 0.9084, 0.5588, 0.9112], ["Be", 0.7991, 0.5049, 0.8498], ["O", 0.2145, 0.358, 0.8692], ["Be", 0.6694, 0.2824, 0.7633], ["O", 0.3848, 0.579, 0.7458], ["O", 0.5203, 0.0171, 0.6494], ["O", 0.6465, 0.3753, 0.8533], ["Be", 0.754, 0.9229, 0.8385], ["O", 0.836, 0.142, 0.9622], ["Be", 0.4256, 0.7244, 0.7593], ["Be", 0.824, 0.857, 0.6642], ["O", 0.3647, 0.1655, 0.6509], ["Be", 0.3888, 0.7514, 0.8552], ["Be", 0.0538, 0.1309, 0.6739], ["Be", 0.7153, 0.5187, 0.7606], ["O", 0.1585, 0.1571, 0.8318], ["Be", 0.664, 0.0085, 0.6605], ["O", 0.2968, 0.0055, 0.7331], ["O", 0.3162, 0.8127, 0.8759], ["O", 0.3567, 0.6827, 0.9637], ["Be", 0.4899, 0.8336, 0.9517], ["O", 0.6511, 0.3119, 0.6486], ["Be", 0.0444, 0.0217, 0.7702], ["Be", 0.1596, 0.0049, 0.7196], ["Be", 0.6711, 0.1075, 0.8123], ["Be", 0.2627, 0.0937, 0.8999], ["O", 0.356, 0.9855, 0.784], ["O", 0.564, 0.3502, 0.7526], ["O", 0.038, 0.7519, 0.8627], ["O", 0.7755, 0.6565, 0.74], ["O", 0.1367, 0.7925, 0.6512], ["Be", 0.3642, 0.3883, 0.8873], ["Be", 0.7609, 0.6961, 0.8031], ["O", 0.9859, 0.5028, 0.9628], ["O", 0.339, 0.0083, 0.914], ["O", 0.1691, 0.4846, 0.7856], ["Be", 0.9885, 0.8456, 0.9469], ["O", 0.1564, 0.2871, 0.6535], ["Be", 0.2065, 0.8481, 0.8603], ["Be", 0.9491, 0.9612, 0.8945], ["Ba", 0.1783, 0.5379, 0.9168], ["O", 0.666, 0.531, 0.795], ["O", 0.518, 0.5162, 0.6506], ["O", 0.4638, 0.9697, 0.9639], ["O", 0.9752, 0.9928, 0.6502], ["Be", 0.4265, 0.9262, 0.8994], ["Be", 0.9874, 0.7457, 0.6672], ["O", 0.9454, 0.0329, 0.7939], ["O", 0.3628, 0.4019, 0.7934], ["O", 0.8439, 0.7121, 0.6498], ["Be", 0.399, 0.0749, 0.8189], ["Be", 0.7809, 0.952, 0.7824], ["Be", 0.2466, 0.8728, 0.8065], ["Be", 0.5584, 0.8191, 0.8092], ["Be", 0.6188, 0.1185, 0.7126], ["Be", 0.2903, 0.0612, 0.7647], ["O", 0.1127, 0.0748, 0.8916], ["O", 0.6842, 0.0378, 0.6957], ["Be", 0.6094, 0.5046, 0.8544], ["O", 0.8518, 0.3392, 0.6924], ["Be", 0.1961, 0.1964, 0.8665], ["O", 0.6015, 0.0546, 0.889], ["Be", 0.3337, 0.5194, 0.7802], ["O", 0.3205, 0.6795, 0.6497], ["O", 0.827, 0.4525, 0.7629], ["O", 0.4437, 0.2401, 0.8109], ["O", 0.9572, 0.7135, 0.7002], ["O", 0.5013, 0.4841, 0.9649], ["Ba", 0.4867, 0.7025, 0.695], ["O", 0.9244, 0.7565, 0.8126], ["O", 0.7688, 0.0827, 0.8386], ["Be", 0.848, 0.1928, 0.6835], ["O", 0.6817, 0.4679, 0.6951], ["O", 0.6772, 0.8611, 0.6492], ["Be", 0.8173, 0.4315, 0.7973], ["Be", 0.4213, 0.9826, 0.7499], ["Be", 0.5447, 0.4448, 0.6766], ["O", 0.4596, 0.8617, 0.7425], ["O", 0.8962, 0.9249, 0.8532], ["O", 0.8106, 0.1497, 0.6485], ["Be", 0.1747, 0.6505, 0.6641], ["O", 0.6363, 0.9779, 0.7909], ["Be", 0.3527, 0.4186, 0.9484], ["O", 0.2077, 0.133, 0.7748], ["Be", 0.8794, 0.8133, 0.7249], ["O", 0.1999, 0.3557, 0.9626], ["Ba", 0.0861, 0.6627, 0.7459], ["O", 0.0187, 0.5145, 0.6492], ["O", 0.5579, 0.2022, 0.6964], ["Be", 0.0086, 0.024, 0.8258], ["O", 0.1568, 0.8647, 0.9623], ["O", 0.9447, 0.8223, 0.9126], ["Ba", 0.5915, 0.268, 0.9104], ["Be", 0.2445, 0.6232, 0.8073], ["O", 0.7051, 0.2674, 0.7999], ["O", 0.7061, 0.808, 0.8074], ["Be", 0.3239, 0.9982, 0.9493], ["O", 0.4174, 0.3463, 0.698], ["Be", 0.5105, 0.1583, 0.6618], ["O", 0.863, 0.6712, 0.9628], ["Be", 0.9171, 0.5751, 0.9448], ["O", 0.3659, 0.2412, 0.8851], ["O", 0.5042, 0.8397, 0.9173], ["Be", 0.8288, 0.0016, 0.948], ["Be", 0.5049, 0.3922, 0.7891], ["Ba", 0.6422, 0.6744, 0.9176], ["O", 0.021, 0.9331, 0.7411], ["Be", 0.8116, 0.9995, 0.713], ["Be", 0.7142, 0.346, 0.682], ["O", 0.9515, 0.1482, 0.6981], ["O", 0.412, 0.7058, 0.7936], ["Be", 0.3322, 0.4919, 0.8514], ["O", 0.5399, 0.0922, 0.8342], ["Be", 0.9057, 0.7789, 0.8476], ["Be", 0.5886, 0.2599, 0.8274], ["O", 0.1683, 0.1063, 0.6945], ["O", 0.2577, 0.9569, 0.8345], ["Be", 0.8013, 0.6045, 0.7097]]}, "definitions": "The barrier for holes is the channel's valence edge less the insulator's, and that for electrons is the insulator's conduction edge less the channel's. By our own rule, the glass's valence edge passes over one filled level for every 20 anions, which in oxides usually puts it 0.2 to 0.7 eV under the highest, and with nitrogen can put it further. Its conduction edge passes over up to as many empty levels that are spread over fewer than ten atoms.", "run_times": ["r²SCAN and HSE06 on the channel's crystal (8 atoms): 8 s on 16 vCPUs (Intel Xeon).", "melt, quench and vibrations of the glass with PET-MAD, 6 runs (142 atoms): 3,108 to 4,304 s each on 4 vCPUs (AMD EPYC).", "r²SCAN relaxation of the glass in the DFT code, 6 runs (142 atoms): 207 to 652 s each on 16 vCPUs (Intel Xeon).", "levels of the glass in the DFT code, once with HSE06 and twice with dielectric-dependent PBE0, 6 runs (142 atoms): 235 to 383 s each on 16 vCPUs (Intel Xeon).", "melt and quench of the insulator on the channel with PET-MAD, 10 runs (312 atoms): 708 to 2,829 s each on 16 vCPUs (AMD EPYC, Intel Xeon).", "r²SCAN relaxation of the stack in the DFT code, 10 runs (408 atoms): 236 to 445 s each on 16 vCPUs (Intel Xeon)."]}